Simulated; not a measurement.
{"formula": "ScMg4", "space_group": "I4/m", "property": "relaxed structure and formation energy", "method": {"name": "r²SCAN", "program": "dft", "known_error": "On alloys and other crystals with few anions or none in our tests, it missed measured formation enthalpies by 0.05 eV per atom and volumes by 1.5% on average. Its competing phases and elements may have used any of our builds. Put on one zero, their energies agreed within 0.13 meV per atom in nine of ten, but about one magnetic run in fifty ended in another state."}, "notes": ["A learned potential took the relaxation's first steps, and DFT finished it. No distortion of lower symmetry was looked for, except any that an order of spins or orbitals brings, so the crystal may be unstable against one.", "The hull is built from a list of measured and predicted phases of these elements, in the same method. Most of those were relaxed by a learned potential and then loosely by DFT, which in a few left the potential's cell as it was.", "In our tests the cohesive energies of 22 transition metals missed by 0.4 eV per atom on average, and a compound carries its elements' errors in proportion.", "The states at the Fermi level are averaged over about 0.1 eV.", "The formation energy is relative to hcp Sc (ferromagnetic in r²SCAN, unlike the real metal; the moments lower that metal by about 40 meV per Sc atom) and hcp Mg."], "caution": "Some of these results are doubtful; see the notes after them.", "values": {"formation_energy_eV_per_atom": 0.031, "energy_above_hull_meV_per_atom": 58, "cohesive_energy_eV_per_atom": 2.14, "band_gap_eV": 0.0, "states_at_fermi_level_per_eV_per_atom": 0.65, "unenhanced_sommerfeld_coefficient_mJ_per_K2_per_mol_of_atoms": 1.53, "density_g_per_cm3": 2.05, "volume_Å3_per_atom": 23.0, "magnetic_order": "ferromagnetic", "kind_of_order_is_decided_in_this_method": false, "net_moment_μB_per_formula_unit": 0.39, "dimensions_of_bonding": 3, "is_polar": false, "nearest_neighbours_Å": {"Mg–Mg": 3.05, "Sc–Mg": 3.19}, "neighbours": {"Sc": "12 Mg (4 at 3.19 and 8 at 3.22 Å) [cuboctahedron]", "Mg": "9 Mg at 3.05 to 3.35 Å and 3 Sc (1 at 3.19 and 2 at 3.22 Å) [cuboctahedron]"}, "lowest_mixture_of_other_formulas": [{"formula": "ScMg3", "space_group": "P6_3/mmc", "share_of_atoms": 0.6, "formation_energy_eV_per_atom": -0.033, "structure_is_from": "the Materials Project"}, {"formula": "ScMg7", "space_group": "I4/mmm", "share_of_atoms": 0.4, "formation_energy_eV_per_atom": -0.017, "structure_is_from": "Alexandria"}], "energy_above_that_mixture_meV_per_atom": 58}, "structure": {"cell": {"a": 6.951, "c": 4.761}, "sites": [["Sc", "2a", 0, 0, 0], ["Mg", "8h", 0.2011, 0.4125, 0]], "relaxed_in": "r²SCAN", "before_relaxation": {"source": "a calculated one from the Alexandria database", "space_group": "I4/m", "cell": {"a": 6.948, "c": 4.787}, "sites": [["Sc", "2a", 0, 0, 0], ["Mg", "8h", 0.2018, 0.4114, 0]]}}, "notes_on_the_results": {"notes": ["Another structure of this formula, one from Alexandria in space group I4/mmm, lies 52 meV per atom below the crystal. That structure has a formation energy of −0.021 eV per atom and 22.9 Å³ per atom, and is listed with 5 atoms in its primitive cell. On its own mesh of k-points, that structure's gap is zero in r²SCAN.", "The magnetic order is undecided, since the lowest states are too close to rank with confidence. DFT often gives a metal weak moments that the real one lacks, so this one's may not be real."]}, "run_times": {"relaxation_and_ground_state": ["The learned potential PET-MAD, first guess at the structure, which DFT may not use (5 atoms): 12 s on 4 vCPUs (AMD EPYC).", "r²SCAN single point, 7 runs: from 9 s (5 atoms, 96 k-points, spin-polarised) to 43 s (5 atoms, 768 k-points, spin-polarised) on 4 vCPUs (Intel Xeon), summing to 2.2 min.", "r²SCAN single point, 3 runs (spin-polarised, light settings): from 8 s (10 atoms, 160 k-points) to 16 s (10 atoms, 180 k-points) on 16 vCPUs, summing to 34 s.", "r²SCAN relaxation, 2 runs (5 atoms): 6 s (768 k-points, 4 steps) and 9 s (320 k-points, spin-polarised, 5 steps) on 16 vCPUs (Intel Xeon).", "r²SCAN single point with band energies (5 atoms, 768 k-points, bands at 282 k-points, spin-polarised): 14 s on 16 vCPUs (Intel Xeon).", "Together these used 26 vCPU-minutes."]}}